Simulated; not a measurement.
{"formula": "La3Sn4", "space_group": "Cmcm", "property": "phonon-limited electrical resistivity", "method": {"name": "An attempt at harmonic phonons and their coupling to the electrons by linear response in r²SCAN, without spin–orbit coupling", "program": "dft", "known_error": "In our tests, several metals that have been made had an imaginary phonon in PBEsol, and of the 48 that didn't, three had one in r²SCAN."}, "structure": {"cell": {"a": 4.578, "b": 11.982, "c": 15.995}, "sites": [["La", "4c", 0, 0.0447, 0.25], ["La", "8f", 0, 0.3288, 0.097], ["Sn", "4a", 0, 0, 0], ["Sn", "4c", 0, 0.7737, 0.25], ["Sn", "8f", 0, 0.3829, 0.6077]], "relaxed_in": "r²SCAN", "starting_structure": "a calculated one from the Materials Project"}, "values": {"resistivity_300K_microohm_cm": null}, "ground_state": {"method": "r²SCAN", "program": "dft", "energy_above_hull_meV_per_atom": 0, "magnetic_order": "none"}, "notes_on_the_results": {"notes": ["No value is given. Its phonons are real at the calculated wavevectors but come out imaginary between them, as they do in a crystal that is nearly unstable, or on a mesh that is too coarse. One such is 1.2i meV, which may be a real instability or the interpolation's fault. There were 2 runs, in which the phonons' mesh, the k-points and the Fermi surface's mesh stood for supercells of the following widths. At 12, 36 and 96 Å, some phonons came out imaginary between the calculated wavevectors. At 14, 27 and 110 Å, the same happened. No larger mesh was tried, by our limits on a calculation's memory and time."]}, "run_times": {"this_property": ["r²SCAN single point (14 atoms, 24 k-points): 12 s on 4 vCPUs (Intel Xeon).", "r²SCAN single point (14 atoms, 216 k-points): 21 s on 16 vCPUs (Intel Xeon).", "r²SCAN relaxation (14 atoms, 96 k-points, 2 steps): 15 s on 16 vCPUs (Intel Xeon).", "r²SCAN DFPT electron–phonon coupling with its ground state, Boltzmann resistivity and Eliashberg equations, completed despite an imaginary phonon, 2 runs (14 atoms): 56 min (72 k-points, 9-point q-mesh, 4,608-point fine k- and q-mesh) and 2.5 h (135 k-points, 5-point q-mesh, 2,560-point fine k- and q-mesh) on 60 vCPUs (Intel Xeon).", "Together these used 206 vCPU-hours."]}}